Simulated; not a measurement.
{"formula": "Zr4FeZn3", "space_group": "P4/mmm", "property": "magnetic moments under pressure", "method": {"name": "r²SCAN, from cells of slightly less and more volume with the shape and atoms relaxed, at 0 K", "program": "dft", "known_error": "In our tests of r²SCAN on three strongly magnetic metals, the net moment's fall with pressure was within 12% of the measured one in two of them, but three times too small in YFe₂, and in 29 crystals whose d ln m/d ln V was 1 or more, another meta-GGA found no magnetic order in half, and typically differed by a factor of two in the rest."}, "notes": ["The remaining notes are on the crystal's structure and ground state.", "r²SCAN puts the magnetic metals Cr, Fe and Co too low in energy beside many of their compounds, so one that has been made can seem unstable, most of all where that element is among its competing phases.", "r²SCAN can give a metal moments that are too large, or that the real one lacks, and can choose the wrong order."], "caution": "The crystal's structure or ground state is in some doubt; see the notes after the results.", "values": {"log_moment_slope_with_log_volume": 2.46, "hydrostatic_bulk_modulus_GPa": 113}, "structure": {"cell": {"a": 3.296, "c": 13.209}, "sites": [["Zr", "2g", 0, 0, 0.1162], ["Zr", "2g", 0, 0, 0.3727], ["Fe", "1c", 0.5, 0.5, 0], ["Zn", "1d", 0.5, 0.5, 0.5], ["Zn", "2h", 0.5, 0.5, 0.2456]], "relaxed_in": "r²SCAN", "starting_structure": "a calculated one from the Alexandria database"}, "ground_state": {"method": "r²SCAN", "program": "dft", "energy_above_hull_meV_per_atom": 25, "magnetic_order": "antiferromagnetic", "kind_of_order_is_decided_in_this_method": false}, "notes_on_the_results": {"notes": ["With 2% less and more volume (steps of 0.02 in ln V), and the shape and atoms relaxed, in the same magnetic order, the pressure changes by +2.35 and −2.16 GPa, which is a bulk modulus of 113 GPa. Each 1% of volume changes a by 0.32% and c by 0.36%.", "The integral of the spin density's size, which is 0.41 μB per atom, changes by −5.00% when squeezed and by +4.86% when stretched, so d ln m/d ln V is 2.46.", "The remaining notes are on the crystal's structure and ground state.", "The magnetic order is undecided, since the lowest states are too close to rank with confidence."]}, "run_times": {"this_property": ["r²SCAN relaxation in a fixed cell, 5 runs (16 atoms, 324 k-points, spin-polarised): from 25 s (1 step) to 59 s (4 steps) on 16 vCPUs (AMD EPYC), summing to 3.6 min."]}}